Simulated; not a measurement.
{"formula": "Cs2Cu(CO3)2", "space_group": "Fdd2", "property": "electric field gradients and quadrupole couplings", "method": {"name": "r²SCAN+U (U = 3 eV on Cu)", "program": "dft", "known_error": "In our tests on 74 crystals, none a known magnet or with a U, 83 quadrupole couplings lay typically 10% from the measured ones, but small ones can be far off, and in four salts with nearly degenerate d orbitals Fe's Mössbauer splittings were mostly 1.6 to 3 times too large."}, "notes": ["The gradients are for atoms at rest. Vzz is the tensor's principal value of largest size. A coupling is the size of eQVzz/h, for the isotope's tabulated quadrupole moment Q (Stone, IAEA, INDC(NDS)-0833, 2021). A site's number counts its element's sites in the structure's order.", "The gradients are those of the magnetic state, whose order, uneven filling of the orbitals or slight distortion can give a site a gradient or an asymmetry that the structure's symmetry forbids. Where it makes a site's atoms differ, the largest is given. An NQR line leaves out the hyperfine field of that order, which would split it.", "The remaining notes are on the crystal's structure and ground state.", "In our tests on ten oxides and oxychlorides of divalent Cu, the gap in r²SCAN with a U missed measured ones by 0.4 eV on average, and was from 1.0 too narrow to 0.4 too wide.", "r²SCAN+U can choose the wrong magnetic order, or give one to a crystal that really has none."], "caution": "The crystal's structure or ground state is in some doubt; see the notes after the results.", "structure": {"cell": {"a": 12.269, "b": 17.935, "c": 6.988}, "sites": [["Cs", "16b", 0.0807, 0.2004, 0], ["Cu", "8a", 0, 0, 0.3151], ["C", "16b", 0.0886, 0.1282, 0.4904], ["O", "16b", 0.0642, 0.0988, 0.648], ["O", "16b", 0.082, 0.0913, 0.3297], ["O", "16b", 0.1193, 0.1975, 0.4745]], "relaxed_in": "r²SCAN+U (U = 3 eV on Cu)", "starting_structure": "a guess, made by putting other elements into another crystal's structure, and relaxing or resizing it with learned potentials"}, "values": {"sites": {"Cs": {"Vzz_1e21_V_per_m2": 5.06, "asymmetry": 0.43, "isotope": "133Cs", "quadrupole_coupling_size_MHz": 0.419, "highest_NQR_line_MHz": 0.088}, "Cu": {"Vzz_1e21_V_per_m2": -10.5, "asymmetry": 0.2, "Vzz_axis": "along c", "isotope": "63Cu", "quadrupole_coupling_size_MHz": 56.1, "highest_NQR_line_MHz": 28.2}, "C": {"Vzz_1e21_V_per_m2": 2.84, "asymmetry": 0.34}, "O1": {"Vzz_1e21_V_per_m2": -12.6, "asymmetry": 0.74, "isotope": "17O", "quadrupole_coupling_size_MHz": 7.79, "highest_NQR_line_MHz": 2.15}, "O2": {"Vzz_1e21_V_per_m2": 12.2, "asymmetry": 0.39, "isotope": "17O", "quadrupole_coupling_size_MHz": 7.54, "highest_NQR_line_MHz": 2.2}, "O3": {"Vzz_1e21_V_per_m2": 13.1, "asymmetry": 0.79, "isotope": "17O", "quadrupole_coupling_size_MHz": 8.1, "highest_NQR_line_MHz": 2.22}}}, "ground_state": {"method": "r²SCAN+U", "program": "dft", "energy_above_hull_meV_per_atom": 0, "magnetic_order": "antiferromagnetic"}, "notes_on_the_results": {"notes": ["By Löwdin's projections, Cu's d orbitals hold 9.28 electrons, and dxy + dx²−y² − (dxz + dyz)/2 − dz² is −0.62, with z along the axis of Vzz. These counts move charge from anions to cations, so they compare only between sites with like neighbours, and to about 0.03 electron. A positive imbalance makes Vzz more positive, but uneven p orbitals, which aren't counted, often outweigh it.", "The remaining notes are on the crystal's structure and ground state.", "The electrons with a U may settle in several states, and this is the lowest that a search found in this cell."]}, "run_times": {"this_property": ["r²SCAN+U single point with electric field gradients (22 atoms, 108 k-points, spin-polarised): 1.8 min on 16 vCPUs (Intel Xeon).", "r²SCAN+U single point (22 atoms, 108 k-points, spin-polarised): 99 s on 16 vCPUs (Intel Xeon).", "Together these used 55 vCPU-minutes."]}}